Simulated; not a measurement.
{"material": "amorphous Al₀.₆Si₀.₄O₁.₇ on monolayer WS₂", "family": "amorphous insulators on monolayer channels", "design": {"channel": "WS2", "host": "Al", "guest": "Si", "share": 0.4, "nitrogen": 0}, "what": "one periodic stack of amorphous Al₀.₆Si₀.₄O₁.₇ and monolayer WS₂, with two interfaces", "formula": "Al30W12H8O89S24Si20", "method": "A stack is periodic, with one perfect trigonal prismatic sheet of 12 formula units between the two faces of a film of the insulator. The film was melted and quenched alone by the learned potential PET-MAD, with every mass set to 25 u, and four hydrogens on each face, which extra anions balance (two H₂O in an oxide). Restraints kept it within 21 Å, the anions apart, and each hydrogen on an anion near its face. That potential, with D3's dispersion, laid the sheet on the film and set the stack's height. Then r²SCAN+rVV10 relaxed its atoms for up to about eight steps at Γ, and r²SCAN at one other k-point lined up the sheet and the film's middle by the potentials at their atoms. The insulator's edges are medians over 6 cells of the glass alone, which PET-MAD quenched and r²SCAN relaxed. They are from PBE0 with 1/ε∞ of exact exchange, in one snapshot of PET-MAD's zero-point and 300 K vibrations. The sheet is cut from the 2H crystal, as r²SCAN+rVV10 relaxes that. Its edges are the free sheet's in HSE06, each moved as spin–orbit coupling moves r²SCAN's. The code is our DFT code, but for the crystal, the spin–orbit shifts and the glass's ε∞, which are VASP's.", "check_against_measurements": {"summary": "This method failed its check, against 20 barriers for holes by photoemission on MoS₂ and WS₂ of one or more layers. A change of insulator was 1.31 eV off (root mean square), where 0.5 was allowed and predicting no change gives 1.28. The values were 1.0 eV off, and the worst, one each of TiO₂ and ZnO, 2.5 eV. Three changes of channel on silica were 0.95 eV off, against 0.57. Six conduction edges by internal photoemission were from 0.4 eV too low to 1.4 eV too high. These figures are from before hydrogen was tethered to the anions in the melt. The channel's gap, which the barrier for electrons subtracts, is unchecked, as are the density, the permittivity and the bonds.", "properties": {}}, "caveats": ["The barriers rest on the dipoles of the film's faces, which the potential and the assumed amount of hydrogen set, and the standard errors leave that out. The potential feels no long-range field, and nothing keeps a film unpolarised. So a stack's barriers are for the film's middle, between faces whose own can differ by 2 eV. An insulator that is grown on a sheet may meet it quite differently, and its screening of the sheet's gap isn't included.", "A stack has a gap if r²SCAN gives it over 0.3 eV at its one k-point. The others are averaged in, and the mean is unsound if they are the majority.", "By our own rule, a cell is partly crystallised if its cations' strongest Bragg peak is over half a perfect crystal's. Glassy ones have 0.15 to 0.4 of it, and some lie between.", "The hybrid's gaps of these glasses can miss those of real films by about 2 eV either way. Silica's is 9.9 eV against a measured 8.9 (Afanas'ev and Stesmans, 2000).", "The quick quench leaves defects in some films, such as molecules of water, or silicon with under four anions."], "against_photoemission": "This very pair wasn't compared. In the check's Al₂O₃ on monolayer WS₂, the barrier for holes is 0.32 eV above one group's measured value. This design may miss by another amount.", "this_stack": {"electron_barrier_ev": 1.405, "hole_barrier_ev": 4.647, "r2scan_gap_at_one_k_point_ev": 2.5}, "mean_of_all_stacks": {"electron_barrier_ev": 2.012, "hole_barrier_ev": 4.038, "percent_with_a_gap": 100.0}, "partly_crystallised": false, "strongest_bragg_peak_of_the_cations": 0.213, "closest_pair_across_without_hydrogen": {"atoms": "S–O", "angstrom": 2.91}, "hydrogens_on_no_anion": 0, "quench_ps": 14.1, "structure_from_learned_potential": {"lattice_angstrom": [[10.97, 0.0, 0.0], [-5.485, 9.5, 0.0], [0.0, 0.0, 26.879]], "sites_fractional": [["W", 0.1811, 0.6695, 0.0598], ["S", 0.8473, 0.3367, 0.0015], ["S", 0.8478, 0.3361, 0.1179], ["W", 0.348, 0.004, 0.0598], ["S", 0.0138, 0.6695, 0.0027], ["S", 0.0151, 0.6699, 0.1182], ["W", 0.1812, 0.1702, 0.0601], ["S", 0.8491, 0.8365, 0.0027], ["S", 0.8471, 0.8365, 0.1182], ["W", 0.3477, 0.5032, 0.0597], ["S", 0.0147, 0.1691, 0.0016], ["S", 0.0141, 0.1703, 0.118], ["W", 0.5142, 0.8367, 0.0595], ["S", 0.1814, 0.5034, 0.0014], ["S", 0.1803, 0.5026, 0.1172], ["W", 0.5145, 0.3367, 0.0599], ["S", 0.1809, 0.0037, 0.0024], ["S", 0.1819, 0.0037, 0.1183], ["W", 0.6807, 0.6697, 0.0599], ["S", 0.3478, 0.3365, 0.0018], ["S", 0.3482, 0.3378, 0.118], ["W", 0.8476, 0.0035, 0.0599], ["S", 0.5147, 0.6699, 0.0016], ["S", 0.5138, 0.6704, 0.1176], ["W", 0.6811, 0.1697, 0.0597], ["S", 0.347, 0.8366, 0.0014], ["S", 0.3474, 0.8371, 0.117], ["W", 0.8467, 0.5024, 0.0602], ["S", 0.5143, 0.1701, 0.0015], ["S", 0.5144, 0.1697, 0.1179], ["W", 0.015, 0.8372, 0.0605], ["S", 0.6811, 0.5037, 0.0018], ["S", 0.6805, 0.5037, 0.1182], ["W", 0.0138, 0.3358, 0.0594], ["S", 0.6811, 0.0028, 0.0014], ["S", 0.6799, 0.0027, 0.1178], ["Si", 0.7138, 0.6283, 0.3705], ["O", 0.0605, 0.1272, 0.4701], ["Si", 0.4023, 0.4658, 0.6436], ["O", 0.7264, 0.3701, 0.5352], ["O", 0.7147, 0.8253, 0.6804], ["Al", 0.8804, 0.5902, 0.2912], ["O", 0.4375, 0.8816, 0.8238], ["O", 0.9129, 0.7567, 0.6869], ["Al", 0.0553, 0.932, 0.6887], ["Al", 0.2261, 0.1251, 0.3775], ["Si", 0.9079, 0.1103, 0.4533], ["Al", 0.8754, 0.3522, 0.4139], ["Al", 0.7435, 0.7314, 0.8407], ["O", 0.1998, 0.5914, 0.7436], ["O", 0.7948, 0.6514, 0.5128], ["O", 0.5452, 0.7731, 0.2627], ["O", 0.5257, 0.0219, 0.6714], ["O", 0.2467, 0.3623, 0.6188], ["Al", 0.374, 0.2008, 0.5723], ["O", 0.0042, 0.9064, 0.5238], ["Al", 0.6621, 0.7799, 0.6116], ["O", 0.4869, 0.7776, 0.7372], ["O", 0.1781, 0.8581, 0.8157], ["O", 0.054, 0.7211, 0.2806], ["O", 0.8945, 0.2295, 0.3286], ["Al", 0.6761, 0.7157, 0.4849], ["O", 0.1753, 0.9921, 0.4247], ["O", 0.8223, 0.0992, 0.6796], ["O", 0.1608, 0.7952, 0.3691], ["O", 0.1499, 0.6413, 0.6426], ["O", 0.7616, 0.8383, 0.892], ["O", 0.5343, 0.9708, 0.5349], ["O", 0.5229, 0.6087, 0.6195], ["O", 0.7281, 0.4457, 0.6299], ["O", 0.6425, 0.0344, 0.7494], ["Si", 0.168, 0.787, 0.6229], ["O", 0.3107, 0.7628, 0.2976], ["O", 0.3449, 0.6287, 0.4284], ["O", 0.5699, 0.0666, 0.3239], ["O", 0.2591, 0.4196, 0.4946], ["Al", 0.4225, 0.3932, 0.5101], ["Si", 0.3537, 0.5929, 0.4858], ["Al", 0.9961, 0.6279, 0.4008], ["O", 0.0154, 0.4849, 0.3768], ["O", 0.8537, 0.4847, 0.4426], ["O", 0.4576, 0.9466, 0.2282], ["Al", 0.1625, 0.3039, 0.4474], ["O", 0.6962, 0.9899, 0.8465], ["O", 0.5928, 0.5713, 0.8509], ["O", 0.499, 0.5871, 0.4987], ["O", 0.0814, 0.1152, 0.6755], ["O", 0.4415, 0.3662, 0.6753], ["O", 0.9839, 0.2849, 0.4402], ["Si", 0.6813, 0.3176, 0.5908], ["Si", 0.3581, 0.6194, 0.7418], ["O", 0.2895, 0.9896, 0.2988], ["Si", 0.5407, 0.0923, 0.7255], ["O", 0.2065, 0.1086, 0.5968], ["O", 0.6015, 0.2437, 0.2679], ["O", 0.8659, 0.632, 0.3579], ["Al", 0.5216, 0.0948, 0.3828], ["O", 0.6931, 0.8309, 0.5398], ["O", 0.1035, 0.7188, 0.4513], ["Al", 0.6474, 0.9455, 0.6853], ["O", 0.3915, 0.5419, 0.7871], ["Al", 0.3425, 0.8523, 0.5294], ["O", 0.2268, 0.1449, 0.775], ["O", 0.9952, 0.1778, 0.5928], ["O", 0.2912, 0.2997, 0.4094], ["O", 0.698, 0.7076, 0.3228], ["O", 0.3318, 0.5329, 0.687], ["Si", 0.3478, 0.9535, 0.8087], ["O", 0.4046, 0.9245, 0.4136], ["Al", 0.7309, 0.2397, 0.3159], ["O", 0.8954, 0.7228, 0.8286], ["O", 0.4169, 0.1761, 0.3815], ["Si", 0.9189, 0.7631, 0.5543], ["Si", 0.6499, 0.8232, 0.3109], ["Si", 0.1998, 0.8192, 0.309], ["O", 0.796, 0.0812, 0.4971], ["Si", 0.0579, 0.0664, 0.7871], ["O", 0.4867, 0.3602, 0.7821], ["Al", 0.4621, 0.0612, 0.2733], ["Al", 0.7813, 0.6132, 0.6533], ["Al", 0.4718, 0.7987, 0.4103], ["O", 0.5923, 0.8436, 0.4612], ["O", 0.387, 0.013, 0.7518], ["O", 0.3128, 0.194, 0.5083], ["O", 0.8624, 0.4197, 0.2956], ["Al", 0.7834, 0.7686, 0.7296], ["O", 0.7925, 0.9658, 0.2999], ["Al", 0.011, 0.4113, 0.3174], ["O", 0.8455, 0.0269, 0.4036], ["O", 0.5597, 0.8229, 0.3576], ["Al", 0.4756, 0.3475, 0.4066], ["O", 0.3207, 0.6874, 0.5215], ["O", 0.2752, 0.9343, 0.4921], ["Si", 0.0459, 0.8482, 0.8468], ["O", 0.0215, 0.3432, 0.6767], ["O", 0.467, 0.3827, 0.5708], ["Al", 0.5867, 0.8876, 0.791], ["O", 0.6085, 0.2585, 0.7232], ["O", 0.0875, 0.1142, 0.3457], ["Al", 0.982, 0.1846, 0.7114], ["O", 0.3443, 0.3277, 0.8513], ["O", 0.59, 0.4679, 0.366], ["O", 0.608, 0.9075, 0.6181], ["O", 0.3231, 0.8792, 0.5926], ["O", 0.5544, 0.399, 0.466], ["Si", 0.1346, 0.1933, 0.6186], ["Si", 0.4579, 0.4696, 0.8207], ["Al", 0.5657, 0.3903, 0.7193], ["O", 0.5134, 0.1732, 0.5915], ["O", 0.1648, 0.4671, 0.2862], ["Al", 0.1586, 0.0303, 0.4918], ["O", 0.6868, 0.5729, 0.714], ["Si", 0.4108, 0.7898, 0.2478], ["Al", 0.8916, 0.22, 0.6298], ["O", 0.3156, 0.6683, 0.2076], ["O", 0.7216, 0.6951, 0.4244], ["O", 0.7415, 0.5451, 0.2512], ["O", 0.7035, 0.2377, 0.3897], ["O", 0.75, 0.2205, 0.6046], ["Al", 0.1536, 0.5224, 0.6829], ["O", 0.0035, 0.1738, 0.7742], ["Si", 0.2257, 0.8703, 0.4309], ["Al", 0.5229, 0.0093, 0.6055], ["Al", 0.7354, 0.4764, 0.4878], ["O", 0.3936, 0.1065, 0.8382], ["O", 0.0358, 0.7347, 0.5818], ["O", 0.8068, 0.7375, 0.6009], ["O", 0.0423, 0.9976, 0.8416], ["O", 0.9799, 0.935, 0.7477], ["Si", 0.3568, 0.2173, 0.8132], ["O", 0.1792, 0.9009, 0.6625], ["Si", 0.6518, 0.9382, 0.5115], ["Al", 0.9154, 0.0788, 0.342], ["O", 0.7075, 0.8029, 0.7862], ["O", 0.0693, 0.8419, 0.9062], ["H", 0.2492, 0.5798, 0.2234], ["H", 0.6265, 0.3349, 0.2532], ["H", 0.2404, 0.5517, 0.3008], ["H", 0.6954, 0.5998, 0.2508], ["H", 0.7343, 0.9398, 0.8698], ["H", 0.0493, 0.754, 0.9211], ["H", 0.6374, 0.0129, 0.8665], ["H", 0.8435, 0.8746, 0.913]]}, "structure_after_r2scan": {"lattice_angstrom": [[10.97, 0.0, 0.0], [-5.485, 9.5, 0.0], [0.0, 0.0, 26.879]], "sites_fractional": [["W", 0.1952, 0.6606, 0.0613], ["S", 0.8611, 0.3275, 0.003], ["S", 0.8613, 0.327, 0.1198], ["W", 0.3617, 0.9948, 0.061], ["S", 0.0279, 0.6604, 0.0036], ["S", 0.0288, 0.6604, 0.12], ["W", 0.1948, 0.161, 0.0616], ["S", 0.8626, 0.8276, 0.0039], ["S", 0.8614, 0.8274, 0.1201], ["W", 0.3615, 0.4942, 0.0613], ["S", 0.0281, 0.1602, 0.003], ["S", 0.028, 0.161, 0.1199], ["W", 0.5281, 0.8275, 0.0611], ["S", 0.1948, 0.4939, 0.0028], ["S", 0.1939, 0.493, 0.1194], ["W", 0.5283, 0.3278, 0.0612], ["S", 0.1948, 0.9949, 0.0033], ["S", 0.196, 0.9948, 0.1201], ["W", 0.6945, 0.6606, 0.0615], ["S", 0.3612, 0.3274, 0.003], ["S", 0.3619, 0.3279, 0.1198], ["W", 0.8615, 0.9943, 0.0616], ["S", 0.5282, 0.6605, 0.0029], ["S", 0.5278, 0.6611, 0.1198], ["W", 0.6946, 0.1607, 0.0613], ["S", 0.3614, 0.8277, 0.0025], ["S", 0.3616, 0.8286, 0.1187], ["W", 0.861, 0.4938, 0.0616], ["S", 0.5285, 0.1613, 0.0027], ["S", 0.5281, 0.1611, 0.1197], ["W", 0.0291, 0.828, 0.0619], ["S", 0.6951, 0.4946, 0.003], ["S", 0.6943, 0.4938, 0.1199], ["W", 0.0278, 0.327, 0.0611], ["S", 0.6951, 0.9943, 0.0029], ["S", 0.6942, 0.9939, 0.1198], ["Si", 0.7159, 0.639, 0.3717], ["O", 0.0628, 0.1389, 0.4696], ["Si", 0.4137, 0.4539, 0.6358], ["O", 0.7137, 0.3696, 0.5346], ["O", 0.717, 0.8303, 0.6812], ["Al", 0.8827, 0.6018, 0.2917], ["O", 0.4248, 0.8747, 0.8212], ["O", 0.8872, 0.7354, 0.6863], ["Al", 0.0294, 0.9098, 0.6859], ["Al", 0.2285, 0.1352, 0.3763], ["Si", 0.9086, 0.1184, 0.4529], ["Al", 0.8742, 0.3623, 0.4147], ["Al", 0.7318, 0.7238, 0.8411], ["O", 0.2083, 0.5831, 0.7334], ["O", 0.7906, 0.6567, 0.5147], ["O", 0.5438, 0.7793, 0.2644], ["O", 0.5211, 0.023, 0.6721], ["O", 0.2368, 0.3553, 0.6223], ["Al", 0.3647, 0.2014, 0.5743], ["O", 0.0041, 0.9129, 0.5195], ["Al", 0.6754, 0.794, 0.6121], ["O", 0.4901, 0.7837, 0.7327], ["O", 0.1657, 0.8495, 0.8124], ["O", 0.0567, 0.7321, 0.2818], ["O", 0.8939, 0.2385, 0.3288], ["Al", 0.6756, 0.7235, 0.4862], ["O", 0.1783, 0.0043, 0.4241], ["O", 0.8084, 0.097, 0.6784], ["O", 0.161, 0.8052, 0.3701], ["O", 0.1516, 0.6324, 0.6344], ["O", 0.7519, 0.8297, 0.8925], ["O", 0.5341, 0.9791, 0.5357], ["O", 0.5734, 0.6038, 0.6246], ["O", 0.7194, 0.4474, 0.6285], ["O", 0.6377, 0.0342, 0.751], ["Si", 0.1614, 0.7789, 0.6199], ["O", 0.3134, 0.7738, 0.3006], ["O", 0.3479, 0.6362, 0.4276], ["O", 0.5713, 0.0774, 0.3241], ["O", 0.2579, 0.4284, 0.4939], ["Al", 0.4158, 0.4003, 0.511], ["Si", 0.3539, 0.6025, 0.4854], ["Al", 0.9966, 0.6378, 0.4019], ["O", 0.0151, 0.4946, 0.3781], ["O", 0.853, 0.4944, 0.4439], ["O", 0.4555, 0.9518, 0.2296], ["Al", 0.1614, 0.3145, 0.4459], ["O", 0.6807, 0.9804, 0.8495], ["O", 0.5804, 0.5626, 0.8488], ["O", 0.4972, 0.5957, 0.5016], ["O", 0.0624, 0.1001, 0.6742], ["O", 0.4382, 0.3511, 0.6723], ["O", 0.9826, 0.2932, 0.4397], ["Si", 0.676, 0.3184, 0.5908], ["Si", 0.369, 0.6198, 0.7325], ["O", 0.2915, 0.0008, 0.3004], ["Si", 0.5394, 0.0943, 0.7265], ["O", 0.1964, 0.1036, 0.5965], ["O", 0.6031, 0.2524, 0.2674], ["O", 0.8675, 0.6423, 0.359], ["Al", 0.5227, 0.1049, 0.3828], ["O", 0.6927, 0.8402, 0.54], ["O", 0.1054, 0.7292, 0.452], ["Al", 0.6344, 0.9371, 0.6872], ["O", 0.3977, 0.5393, 0.7781], ["Al", 0.3415, 0.8619, 0.5292], ["O", 0.2134, 0.1369, 0.7726], ["O", 0.9855, 0.1725, 0.5917], ["O", 0.2913, 0.3095, 0.4091], ["O", 0.6998, 0.719, 0.3245], ["O", 0.3564, 0.5479, 0.6755], ["Si", 0.3358, 0.9486, 0.8073], ["O", 0.4051, 0.9342, 0.4136], ["Al", 0.7318, 0.2501, 0.3155], ["O", 0.8824, 0.7151, 0.8266], ["O", 0.4189, 0.1871, 0.3819], ["Si", 0.9239, 0.7742, 0.5528], ["Si", 0.6518, 0.834, 0.3114], ["Si", 0.2021, 0.8302, 0.3102], ["O", 0.7948, 0.0889, 0.4962], ["Si", 0.0447, 0.0541, 0.785], ["O", 0.4745, 0.3458, 0.7814], ["Al", 0.4633, 0.0706, 0.2732], ["Al", 0.739, 0.6069, 0.6518], ["Al", 0.4718, 0.8081, 0.41], ["O", 0.5889, 0.8502, 0.4618], ["O", 0.3841, 0.018, 0.7517], ["O", 0.3141, 0.2046, 0.51], ["O", 0.864, 0.4308, 0.2968], ["Al", 0.7717, 0.7595, 0.7316], ["O", 0.7942, 0.9755, 0.2992], ["Al", 0.0117, 0.4207, 0.3187], ["O", 0.8478, 0.0351, 0.4031], ["O", 0.5654, 0.8384, 0.3586], ["Al", 0.4755, 0.3575, 0.4074], ["O", 0.319, 0.6967, 0.5205], ["O", 0.2775, 0.9469, 0.4918], ["Si", 0.0342, 0.8384, 0.8449], ["O", 0.0172, 0.3367, 0.6743], ["O", 0.4408, 0.3886, 0.5757], ["Al", 0.5796, 0.8856, 0.7919], ["O", 0.6126, 0.2605, 0.7232], ["O", 0.0892, 0.1242, 0.345], ["Al", 0.968, 0.1765, 0.7104], ["O", 0.327, 0.3251, 0.8472], ["O", 0.5919, 0.4784, 0.3677], ["O", 0.5937, 0.8976, 0.6192], ["O", 0.3204, 0.8843, 0.5925], ["O", 0.5503, 0.4091, 0.4678], ["Si", 0.1224, 0.1859, 0.6194], ["Si", 0.4491, 0.4628, 0.8166], ["Al", 0.5572, 0.3824, 0.7201], ["O", 0.5067, 0.1783, 0.5919], ["O", 0.1686, 0.4719, 0.2903], ["Al", 0.1604, 0.0411, 0.491], ["O", 0.6624, 0.5658, 0.7179], ["Si", 0.4092, 0.796, 0.2497], ["Al", 0.883, 0.2164, 0.6289], ["O", 0.3106, 0.6722, 0.2112], ["O", 0.7221, 0.704, 0.426], ["O", 0.7457, 0.5586, 0.2515], ["O", 0.7035, 0.2476, 0.3903], ["O", 0.742, 0.2183, 0.603], ["Al", 0.1629, 0.5129, 0.6732], ["O", 0.9866, 0.1589, 0.7728], ["Si", 0.2266, 0.8809, 0.4308], ["Al", 0.5182, 0.0108, 0.6066], ["Al", 0.733, 0.4841, 0.4887], ["O", 0.3732, 0.097, 0.8388], ["O", 0.0401, 0.7373, 0.5756], ["O", 0.8274, 0.7696, 0.6], ["O", 0.032, 0.9885, 0.8398], ["O", 0.9668, 0.9203, 0.7466], ["Si", 0.3394, 0.2085, 0.8124], ["O", 0.1571, 0.8807, 0.6615], ["Si", 0.6509, 0.9466, 0.5116], ["Al", 0.9169, 0.0886, 0.3413], ["O", 0.6966, 0.8002, 0.7874], ["O", 0.0599, 0.8317, 0.9039], ["H", 0.2483, 0.5824, 0.2269], ["H", 0.6276, 0.3404, 0.2505], ["H", 0.2464, 0.5542, 0.305], ["H", 0.7029, 0.6154, 0.2467], ["H", 0.7218, 0.9314, 0.8719], ["H", 0.0505, 0.7474, 0.9186], ["H", 0.6233, 0.0035, 0.8702], ["H", 0.8302, 0.862, 0.9151]]}, "definitions": "The barrier for holes is the channel's valence edge less the insulator's, and that for electrons is the insulator's conduction edge less the channel's. By our own rule, the glass's valence edge passes over one filled level for every 20 anions, which in oxides usually puts it 0.2 to 0.7 eV under the highest, and with nitrogen can put it further. Its conduction edge passes over up to as many empty levels that are spread over fewer than ten atoms.", "run_times": ["r²SCAN and HSE06 on the channel in our DFT code, 2 runs (3 to 12 atoms): 22 to 28 s each on 16 vCPUs (AMD EPYC, Intel Xeon).", "melt, quench and vibrations of the glass with PET-MAD, 6 runs (116 atoms): 2,317 to 2,415 s each on 4 vCPUs (AMD EPYC).", "r²SCAN relaxation of the glass in our DFT code, 6 runs (116 atoms): 118 to 211 s each on 16 vCPUs (AMD EPYC, Intel Xeon).", "levels of the glass in our DFT code, once with HSE06 and twice with dielectric-dependent PBE0, 6 runs (116 atoms): 167 to 314 s each on 16 vCPUs (AMD EPYC, Intel Xeon).", "melt and quench of the film with PET-MAD, 16 runs (147 atoms): 955 to 2,383 s each on 4 vCPUs (AMD EPYC, Intel Xeon).", "relaxation of the sheet on the film with PET-MAD and D3, 16 runs (183 atoms): 334 to 704 s each on 4 vCPUs (AMD EPYC, Intel Xeon).", "r²SCAN+rVV10 relaxation of the stack in our DFT code, 16 runs (183 atoms): 50 to 267 s each on 16 vCPUs (AMD EPYC, Intel Xeon)."]}